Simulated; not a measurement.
{"formula": "ZnNiTcO4", "space_group": "P1", "property": "band gap", "method": {"name": "HSE06, without phonons or spin–orbit coupling", "program": "dft", "known_error": "In our tests on 44 magnetic insulators of 3d metals, HSE06 missed the measured gap, mostly an edge of absorption, by 0.7 eV on average, and was usually too wide."}, "notes": ["Whether the gap is direct is judged in the zone of the magnetic cell, which is twice as large as the crystal's primitive cell and folds its bands.", "Excitations within a partly filled d shell can absorb light far below this gap.", "An atomic sphere holds only a third to three quarters of a 4d or 5d ion's spin.", "The remaining notes are on the crystal's structure and ground state.", "r²SCAN+U can choose the wrong magnetic order, or give one to a crystal that really has none.", "With a U, an order of the d orbitals can distort a crystal far more than it really does."], "caution": "Some of these results are doubtful; see the notes after them.", "structure": {"cell": {"a": 5.702, "b": 5.987, "c": 6.002, "alpha": 118.07, "beta": 118, "gamma": 91.43}, "sites": [["Zn", "1a", 0, 0, 0], ["Zn", "1a", 0.3637, 0.1151, 0.7321], ["Ni", "1a", 0.6024, 0.8575, 0.188], ["Ni", "1a", 0.9923, 0.4845, 0.9868], ["Tc", "1a", 0.5128, 0.4903, 0.4764], ["Tc", "1a", 0.9603, 0.492, 0.4801], ["O", "1a", 0.198, 0.7176, 0.9306], ["O", "1a", 0.2308, 0.2661, 0.4782], ["O", "1a", 0.2338, 0.7099, 0.4656], ["O", "1a", 0.2568, 0.2654, 0.0275], ["O", "1a", 0.7291, 0.7034, 0.9216], ["O", "1a", 0.7408, 0.2458, 0.5073], ["O", "1a", 0.7437, 0.75, 0.4783], ["O", "1a", 0.7672, 0.2585, 0.0325]], "relaxed_in": "r²SCAN+U (U = 2.4 eV on Ni)", "starting_structure": "a calculated one from the Materials Project"}, "values": {"band_gap_eV": 2.77, "gap_type": "indirect", "least_direct_gap_eV": 2.83, "sizes_of_the_largest_moments_within_atomic_spheres_μB": {"Ni": 1.68, "Tc": 1.44}}, "ground_state": {"method": "r²SCAN+U", "program": "dft", "energy_above_hull_meV_per_atom": 58, "band_gap_eV": 1.51, "magnetic_order": "antiferromagnetic"}, "notes_on_the_results": {"notes": ["HSE06 can hold up moments and open a false gap in a compound of a 4d or 5d metal that is really a metal, as many ruthenates and molybdates are.", "The remaining notes are on the crystal's structure and ground state.", "The crystal's relaxation began in space group Cm with 14 atoms in the primitive cell, and didn't keep that symmetry.", "The crystal lies 58 meV per atom above another structure of this formula, one from our own calculations in space group Imm2."]}, "run_times": {"this_property": ["HSE06 single point with band energies (28 atoms, 24 k-points, bands at 7 k-points, spin-polarised): 1.9 min on 16 vCPUs (AMD EPYC)."]}}